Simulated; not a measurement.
{"formula": "K2Hg3Sn2S8", "space_group": "Aea2", "property": "relaxed structure and ground state", "method": {"name": "LAK", "program": "VASP 6.6.1", "in_general": "The crystal is relaxed with density functional theory in VASP, a plane-wave PAW code, using LAK, a meta-GGA functional, with spin. DFT starts from a learned potential's guess (PET-MAD or PET-OMat) where that lies near the starting structure, and from the starting structure too where the guess goes far. A few collinear magnetic orders are tried wherever a moment survives, and the relaxation keeps the starting symmetry unless such an order lowers it. All this is at 0 K, for perfectly ordered crystals, without zero-point energy, spin–orbit coupling, a Hubbard U or long-range dispersion forces. VASP gives the energies, forces and stresses, and our own optimiser moves the atoms and the cell, with the stress corrected for the finite cutoff."}, "caution": "Some of these results are doubtful; see the notes after them.", "values": {"volume_Å3_per_atom": 28.92, "density_g_per_cm3": 4.49, "formation_energy_eV_per_atom": -0.615, "band_gap_eV": 1.78, "least_direct_gap_eV": 2.32, "magnetic_order": "none"}, "structure": {"cell": {"a": 19.817, "b": 10.059, "c": 8.704}, "sites": [["K", "8b", 0.1186, 0.2148, 0], ["Hg", "4a", 0, 0, 0.3549], ["Hg", "8b", 0.2455, 0.4694, 0.1814], ["Sn", "8b", 0.132, 0.2237, 0.5022], ["S", "8b", 0.0285, 0.2302, 0.3491], ["S", "8b", 0.1253, 0.0228, 0.6586], ["S", "8b", 0.1327, 0.4242, 0.6579], ["S", "8b", 0.2314, 0.2213, 0.3529]], "relaxed_in": "LAK", "starting_structure": "a measured one from the Crystallography Open Database", "before_relaxation": {"space_group": "Aea2", "cell": {"a": 19.563, "b": 9.853, "c": 8.467}, "sites": [["K", "8b", 0.1163, 0.2066, 0], ["Hg", "4a", 0, 0, 0.3543], ["Hg", "8b", 0.2452, 0.4607, 0.1953], ["Sn", "8b", 0.1332, 0.215, 0.5071], ["S", "8b", 0.0308, 0.2302, 0.3483], ["S", "8b", 0.125, 0.0108, 0.6609], ["S", "8b", 0.1328, 0.4167, 0.665], ["S", "8b", 0.233, 0.2126, 0.3537]]}}, "measured": ["Measured at an unlisted temperature: a = 19.563 Å, b = 9.853 Å and c = 8.467 Å (Liao et al., Journal of the American Chemical Society, 2003; COD 4114010). The relaxed volume is 6.3% larger. In the measured cell, the relaxed fractional coordinates put every atom within 0.13 Å of its measured place."], "notes_on_the_results": {"notes": ["Relaxed K₂Hg₃Sn₂S₈: space group Aea2, 30 atoms in the primitive cell, 28.92 Å³ per atom, 4.49 g/cm³", "Neighbours: K has 8 S at 3.24 to 3.80 Å [KS₈ triangular dodecahedron]. Hg1 has 4 S (2 at 2.38 and 2 at 3.23 Å, the nearest two 178° apart) [HgS₄, with angles of 87, 91, 116 and 178°; 2 more S at 3.63 Å]. Hg2 has 4 S (2 at 2.45 to 2.46 and 2 at 2.92 to 2.98 Å, the nearest two 170° apart) [HgS₄, with angles of 89 to 170°]. Sn has 4 S at 2.36 to 2.45 Å [SnS₄ tetrahedron, angles 106 to 114°]. S1 and S2 have 1 Hg at 2.38 to 2.45 Å, 1 Sn at 2.44 to 2.45 Å (Hg–S–Sn 99 to 100°) and 2 K at 3.25 to 3.55 Å. S3 has 1 Sn at 2.43 Å, 2 Hg at 2.46 and 3.23 Å and 2 K at 3.24 and 3.66 Å. S4 has 1 Sn at 2.36 Å, 2 Hg at 2.92 and 2.98 Å and 2 K at 3.24 and 3.80 Å. The shortest Hg–Sn distance is 3.68 Å and K–Hg 3.92 Å.", "Formation energy: −0.615 eV per atom, from bcc K (space group Im-3m), fcc Hg (space group Fm-3m, not its usual form), grey Sn (space group Fd-3m) and orthorhombic S₈ (space group Fddd).", "Magnetism: no moments survive from a start with parallel spins.", "Band gap (LAK): 1.78 eV, indirect, from the zone-boundary point k = (0, 1, 0) to Γ. The least direct gap is 2.32 eV, at Γ. Here k is in the reciprocal axes of the conventional cell.", "With the PAW file Sn_sv_GW, LAK's forces can be rough on this run's grid, so the atoms' positions and the cell may be slightly off, and with them the gap and its edges' k-points."], "on_the_method": {"caveats": ["With the PAW file Sn_sv_GW, LAK's forces can be rough on this run's grid, so the atoms' positions and the cell may be slightly off, and with them the gap and its edges' k-points."]}}, "run_times": {"this_calculation": ["VASP, LAK single point, 2 runs (30 atoms): 5.5 min (9 k-points, spin-polarised, light settings) and 12 min (30 k-points) on 16 vCPUs (AMD EPYC).", "The learned potential PET-OMat, finite-difference Hessian to precondition DFT's relaxation, 2 runs (30 atoms): 13 to 15 s each on 4 vCPUs (AMD EPYC).", "VASP, LAK relaxation, 2 runs (30 atoms, 9 k-points): 33 min (9 steps) and 55 min (17 steps) on 16 vCPUs (AMD EPYC).", "VASP, LAK single point with band energies (30 atoms, 16 k-points, bands at 28 k-points): 27 min on 16 vCPUs (AMD EPYC).", "Together these used 35 vCPU-hours."]}}